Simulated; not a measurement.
{"formula": "Sm2Zr2O7", "space_group": "Fd-3m", "property": "electric field gradients and quadrupole couplings", "method": {"name": "r²SCAN", "program": "our DFT code", "known_error": "In our tests on 74 crystals, 83 quadrupole couplings of various elements lay typically 10% from the measured ones, and within 25% four times in five, though small ones can be far off."}, "notes": ["The gradients are for atoms at rest. Vzz is the tensor's principal value of largest size. A coupling is the size of eQVzz/h, for the isotope's tabulated quadrupole moment Q (Stone, IAEA, INDC(NDS)-0833, 2021). A site's number counts its element's sites in the structure's order.", "Any hyperfine field from the 4f moments of Sm is left out.", "The remaining notes are on the crystal's structure and ground state.", "Sm is calculated as trivalent, with its 4f electrons held in the core, so their moment and levels are left out. Its PAW file is pslibrary's, regenerated with an added f projector that was set by agreement with VASP.", "Sm's empty 4f level may really lie below the conduction band, and narrow the gap.", "The gap in r²SCAN is usually too narrow, unless a real 4f level lies inside it."], "caution": "Some of these results are doubtful; see the notes after them.", "values": {"sites": {"Sm": {"Vzz_1e21_V_per_m2": null}, "Zr": {"Vzz_1e21_V_per_m2": 14.8, "asymmetry": 0.0, "isotope": "91Zr", "quadrupole_coupling_size_MHz": 63.0, "highest_NQR_line_MHz": 18.9}, "O1": {"Vzz_1e21_V_per_m2": 0.0}, "O2": {"Vzz_1e21_V_per_m2": 2.54, "asymmetry": 0.94, "Vzz_axis": "along ⟨100⟩", "isotope": "17O", "quadrupole_coupling_size_MHz": 1.57, "highest_NQR_line_MHz": 0.42}}}, "structure": {"origin_choice": 2, "cell": {"a": 10.619}, "sites": [["Sm", "16c", 0, 0, 0], ["Zr", "16d", 0.5, 0.5, 0.5], ["O", "8a", 0.125, 0.125, 0.125], ["O", "48f", 0.4133, 0.125, 0.125]], "relaxed_in": "r²SCAN", "starting_structure": "a calculated one from the Materials Project"}, "ground_state": {"method": "r²SCAN", "program": "our DFT code", "energy_above_hull_meV_per_atom": 0, "magnetic_order_without_4f_moments": "none"}, "notes_on_the_results": {"notes": ["In 10²¹ V/m², Vzz comes out as −20.1 (asymmetry 0.00) at Sm. That isn't given as a value, since the 4f electrons are frozen as a round shell, which leaves out their own gradient.", "By Löwdin's projections, O2's p orbital along the axis of Vzz holds 1.65 electrons, and the two across it 1.68 each on average. These counts move charge from anions to cations, so they compare only between sites with like neighbours, and to about 0.03 electron. In our tests an imbalance of under 0.2 electron followed the gradient poorly.", "Where the asymmetry is near 1, Vzz's sign and axis say little.", "The remaining notes are on the crystal's structure and ground state.", "Learned potentials relaxed some other structures of this formula and put them higher, and DFT didn't calculate them, so one may still be lower."]}, "run_times": {"this_property": ["Our DFT code, r²SCAN single point with electric field gradients (22 atoms, 5×5×5 k-mesh): 9 s on 4 vCPUs (AMD EPYC).", "Our DFT code, r²SCAN single point (22 atoms, 5×5×5 k-mesh): 14 s on 4 vCPUs (AMD EPYC).", "Together these used 92 vCPU-seconds."]}}